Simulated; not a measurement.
{"formula": "CdS", "space_group": "P6_3mc", "property": "a dopant's or impurity's charge states, levels and formation energy", "of": {"defect": "P on S's site"}, "series": ["Guests on S's site in CdS (P6_3mc)", "P on S's site in different crystals"], "results": {"r²SCAN+rVV10": {"method": {"name": "r²SCAN+rVV10 supercell at one k-point, searched from several starting structures in PBEsol, with more supplied afterwards, corrected for its size, and set against HSE06's band edges, with the energies of the states that are stable or nearly so from a larger supercell of 96 atoms", "program": "VASP 6.6.1 for the supercells and the alignment of the band edges, and our DFT code for the host's permittivities, gap in HSE06 and competing phases, with our own scripts for the search, the relaxations and the size correction", "known_error": "As it's run here, 23 levels of single acceptors were 0.20 eV from measured ones on average, or 48% of their mean depth, and mostly too deep. It gave no value for 1 more, which may be the harder ones. The tests of the method as it's run here weren't blind: the calculation, and our rules for which values count, were refined after results on those cases had been seen, though nothing was fitted to them. With earlier builds and no larger supercell, a blind test missed our pass mark on 15 acceptors, whose depths were 0.20 eV from measured ones on average (75% of the mean depth), and mostly too large. Localised holes have come out as much as 0.8 eV too deep, which for Zn in Ga₂O₃ was 108% of the measured depth. Formation energies were checked only for 8 interstitial 3d metals in Si, and were 0.43 eV (16%) from measured ones on average, and mostly too low.", "formation_energies": "They are VASP's, all raised by 0.04 eV, which is our DFT code's difference from it on single points at a charge of −1, each with its own elements. That is because VASP's PAW files here are lighter."}, "values": {"host_band_gap_in_HSE06_eV": 2.23, "stable_charges": [3, 1, 0, -1], "transition_levels": [{"charges": "+3/+1", "above_valence_band_eV": 0.3, "below_conduction_band_eV": 1.93}, {"charges": "+1/0", "above_valence_band_eV": null, "below_conduction_band_eV": null}, {"charges": "0/-1", "rests_on": "the carrier's orbital in the distorted cell without it, which avoids self-interaction", "above_valence_band_eV": 0.91, "below_conduction_band_eV": 1.32, "kind": "hole localised at the defect"}], "formation_energy_with_fermi_level_at_valence_band_top_eV": {"+4": 0.67, "+3": 0.38, "+2": 0.8, "+1": 0.98, "0": 1.36, "-1": 2.27}, "formation_energy_with_fermi_level_in_mid_gap_eV": 1.16, "growth_for_these_energies": {"favours_the_defect": "most", "chemical_potentials_from_elements_at_0_K_eV": {"P": -0.24, "S": -1.53}, "in_equilibrium_with": ["solid Cd₃P₂ from the Materials Project", "solid CdP₂ from the Materials Project"]}, "unpaired_electrons": {"+3": 0, "+1": 0, "0": 1, "-1": 0}}, "bader_charges": {"method": "Bader's partition of r²SCAN+rVV10's density in our DFT code, on VASP's structures and spins, in units of e. They are usually much smaller than formal charges.", "by_the_cell's_charge": {"+3": {"guest": 0.33, "atom_that_it_replaces": -0.94, "nearest_neighbours": [{"element": "Cd", "count": 1, "mean_charge": 0.8, "in_the_perfect_crystal": 0.94}, {"element": "S", "count": 2, "mean_charge": -0.8, "in_the_perfect_crystal": -0.94}]}, "+1": {"guest": -0.3, "atom_that_it_replaces": -0.94, "nearest_neighbours": [{"element": "Cd", "count": 3, "mean_charge": 0.85, "in_the_perfect_crystal": 0.94}, {"element": "S", "count": 1, "mean_charge": -0.81, "in_the_perfect_crystal": -0.94}]}, "−1": {"guest": -0.88, "atom_that_it_replaces": -0.94, "nearest_neighbours": [{"element": "Cd", "count": 4, "mean_charge": 0.81, "in_the_perfect_crystal": 0.94}]}}}, "second_code": {"method": "Our DFT code repeated the stable states in r²SCAN+rVV10 as single points on VASP's structures and spins, with its own PAW files and its own energies of the elements. It then searched each for a lower electronic state, with the spin free and the atoms held. The structures, the band edges, any change in a larger supercell and any hydrogen-like estimate are taken from the first calculation, so those aren't checked. For a localised carrier only the closed shell at its structure was repeated, since its energy is taken from that.", "levels_above_valence_band": {"(+3/+1)": {"VASP_eV": 0.3, "dft_eV": 0.34, "difference_as_percent_of_the_gap": 2.0}, "(0/−1)": {"VASP_eV": 0.91, "dft_eV": 0.91, "difference_as_percent_of_the_gap": 0.0}}, "formation_energy_from_the_elements_in_mid_gap": {"VASP_eV": 2.4, "dft_eV": 2.44, "difference_as_percent": 1.8}, "search_by_charge": {"+3": "It found no state more than 0.05 eV lower.", "+1": "It found no state more than 0.05 eV lower.", "−1": "It found no state more than 0.05 eV lower."}}}, "HSE06": {"method": {"name": "HSE06 supercell at one k-point, with the atoms relaxed from where r²SCAN+rVV10 left them after a search in PBEsol, and from the structures that were supplied afterwards, and corrected for its size, with r²SCAN+rVV10's changes of energy in a larger supercell of 96 atoms", "program": "Our DFT code, after the semilocal runs in VASP 6.6.1, with our own scripts for the search, the relaxations and the size correction", "known_error": "As it's run here, 22 levels of single acceptors were 0.12 eV from measured ones on average, or 29% of their mean depth. It gave no value for 2 more, which may be the harder ones. The tests of the method as it's run here weren't blind: the calculation, and our rules for which values count, were refined after results on those cases had been seen, though nothing was fitted to them. It usually binds a localised hole less deeply than the study in r²SCAN does."}, "values": {"host_band_gap_eV": 2.23, "stable_charges": [3, 1, 0, -1], "transition_levels": [{"charges": "+3/+1", "above_valence_band_eV": 0.47, "below_conduction_band_eV": 1.76}, {"charges": "+1/0", "above_valence_band_eV": 0.62, "below_conduction_band_eV": 1.61}, {"charges": "0/-1", "above_valence_band_eV": 0.81, "below_conduction_band_eV": 1.42}], "capture_of_a_carrier": {"charge_before": 0, "captures": "electron", "zero_phonon_line_eV": 1.42, "relaxation_energy_eV": 0.43, "mean_phonon_energy_meV": 26, "huang_rhys_factor": 16.7, "classical_barrier_to_nonradiative_capture_eV": 0.57, "emission_peak_if_radiative_eV": 0.99, "emission_width_at_300_K_eV": 0.36}}}, "DD-RSH-CAM": {"method": {"name": "DD-RSH-CAM supercell at one k-point, with the atoms relaxed from where r²SCAN+rVV10 left them after a search in PBEsol, and from the structures that were supplied afterwards, and corrected for its size, with r²SCAN+rVV10's changes of energy in a larger supercell of 96 atoms", "program": "Our DFT code, after the semilocal runs in VASP 6.6.1, with our own scripts for the search, the relaxations and the size correction", "known_error": "As it's run here, 20 levels of single acceptors were 0.53 eV from measured ones on average, or 122% of their mean depth, and mostly too deep. We count that as a miss. It gave no value for 4 more, which may be the harder ones. The tests of the method as it's run here weren't blind: the calculation, and our rules for which values count, were refined after results on those cases had been seen, though nothing was fitted to them. Localised holes have come out over 1 eV too deep, which for Li in MgO is over 150% of the measured depth."}, "values": {"host_band_gap_eV": 2.81, "stable_charges": [4, 3, 1, 0, -1], "transition_levels": [{"charges": "+4/+3", "above_valence_band_eV": 0.09, "below_conduction_band_eV": 2.72}, {"charges": "+3/+1", "above_valence_band_eV": 0.82, "below_conduction_band_eV": 1.99}, {"charges": "+1/0", "above_valence_band_eV": 1.04, "below_conduction_band_eV": 1.77}, {"charges": "0/-1", "above_valence_band_eV": 1.2, "below_conduction_band_eV": 1.61}], "capture_of_a_carrier": {"charge_before": 0, "captures": "electron", "zero_phonon_line_eV": 1.61, "relaxation_energy_eV": 0.49, "mean_phonon_energy_meV": 25, "huang_rhys_factor": 19.3, "classical_barrier_to_nonradiative_capture_eV": 0.65, "emission_peak_if_radiative_eV": 1.13, "emission_width_at_300_K_eV": 0.39}}}}, "agreement": "The functionals r²SCAN+rVV10, HSE06 and DD-RSH-CAM agree that this defect can turn positive (a donor level) or negative (an acceptor level), but not on its charges: in r²SCAN+rVV10 and HSE06 it is stable at a charge of +3, +1, 0 and −1; in DD-RSH-CAM at +4, +3, +1, 0 and −1. A level counts here however deep it is, and needn't dope the crystal. Of the levels that can be compared, (+3/+1) differs most: r²SCAN+rVV10, HSE06 and DD-RSH-CAM put it 13%, 21% and 29% of the way up their gaps, and differ by 16% of the gap. Levels that aren't settled in r²SCAN+rVV10 are left out of this comparison, and may differ more. These results aren't independent: they share the structures that were supplied, the hybrids otherwise start from r²SCAN+rVV10's structures and spins, or from each other's, and try no other charge, and r²SCAN+rVV10 takes HSE06's band edges. At a charge of +1 the two hybrids ended in different structures. Each tried the other's only where its notes say so.", "formation_energy_from_the_elements_in_mid_gap": {"about": "The guest comes from its element at 0 K, and any atom that it replaces returns to its own, so no compound limits their chemical potentials. The Fermi level is in the middle of HSE06's gap, and each method has its own lowest charge there. The elements have r²SCAN's structures and magnetic orders in each method, but for weak moments and moves worth under 0.05 eV, and any change that r²SCAN found in a larger supercell is added in each, unless the notes on HSE06 say otherwise. Unless it's noted otherwise, the r²SCAN and rev-vdW-DF2 values are VASP's, shifted by our DFT code's difference from it on single points in r²SCAN. The HSE06 value comes from the same code and supercells as its levels, with no dispersion forces. The rev-vdW-DF2 value comes from single points in VASP on r²SCAN's structures and spins, at each charge within 0.5 eV of the lowest in r²SCAN. HSE06's and rev-vdW-DF2's formation energies haven't been checked against measurements.", "r²SCAN+rVV10": {"program": "VASP, shifted towards our DFT code", "charge": -1, "energy_eV": 2.44}, "HSE06": {"program": "our DFT code", "charge": -1, "energy_eV": 2.49, "by_charge_with_fermi_level_at_valence_band_top_eV": {"+3": 1.24, "+1": 2.17, "0": 2.79, "−1": 3.6}}, "rev-vdW-DF2": {"program": "VASP, shifted towards our DFT code", "charge": -1, "energy_eV": 2.28}, "agreement": {"on_the_sign": "they agree", "spread_eV": 0.21, "spread_as_percent_of_the_mean_size": 9}}, "explaining_quantities": {"about": "These are for the first supercell, and the charges that came out stable, except those whose energy is only an estimate. Each functional relaxes from the last one's structure, and stops once it's predicted to gain under 8 meV more (16 in r²SCAN, after its first step), so distances may be a few hundredths of an Å off its own minimum, or still the last one's. One k-point can split bonds that should be equal, by as much as 6% for a soft centre in a narrow gap, and so a splitting of that size doesn't show a real distortion. A guest's move off its site may be false too. Orbitals are Kohn–Sham ones at the supercell's one k-point, which misses the band edges, and count from that functional's own valence-band top with no correction for the cell's charge, so they aren't transition levels. The nearest atoms needn't all be bonded.", "host_band_edges_on_r²SCAN+rVV10's_structure_with_the_mean_potentials_aligned": {"r²SCAN+rVV10": {"valence_band_top_eV": 0.0, "conduction_band_bottom_eV": 1.6}, "HSE06": {"valence_band_top_eV": -0.38, "conduction_band_bottom_eV": 1.85}}, "host_static_permittivity_in_r²SCAN_principal_values": [8.5, 8.5, 9.1], "r²SCAN+rVV10": {"moments_and_shares": "within VASP's atomic spheres", "nearest_atoms_of_the_replaced_atom_Å": {"Cd": [2.53, 2.53, 2.53, 2.54]}, "by_charge": {"+3": {"nearest_atoms_Å": {"S": [2.17, 2.18], "Cd": [2.49, 3.24]}, "guest_off_its_site_Å": 2.22, "largest_move_of_a_host_atom_Å": 0.97, "the_cell's_moment_μB": 0, "highest_filled_orbital": {"eV": 0.3, "percent_on_the_guest": 34}, "lowest_empty_orbital": {"eV": 2.36, "percent_on_the_guest": 3}}, "+1": {"no_atom_moved_in_this_functional": true, "nearest_atoms_Å": {"S": [2.23], "Cd": [2.45, 2.54, 2.58]}, "guest_off_its_site_Å": 1.32, "largest_move_of_a_host_atom_Å": 1.09, "the_cell's_moment_μB": 0, "highest_filled_orbital": {"eV": 0.2, "percent_on_the_guest": 28}, "lowest_empty_orbital": {"eV": 2.19, "percent_on_the_guest": 18}}, "0": {"nearest_atoms_Å": {"Cd": [2.49, 2.51, 2.51, 2.64]}, "guest_off_its_site_Å": 0.07, "largest_move_of_a_host_atom_Å": 0.1, "percent_of_the_trapped_carrier_on_the_guest": 37}, "-1": {"no_atom_moved_in_this_functional": true, "nearest_atoms_Å": {"Cd": [2.45, 2.46, 2.46, 2.47]}, "guest_off_its_site_Å": 0.02, "largest_move_of_a_host_atom_Å": 0.09, "the_cell's_moment_μB": 0, "highest_filled_orbital": {"eV": 0.33, "percent_on_the_guest": 26}, "lowest_empty_orbital": {"eV": 2.64, "percent_on_the_guest": 2}}}}, "HSE06": {"moments_and_shares": "Hirshfeld's and Voronoi's, in our DFT code", "nearest_atoms_of_the_replaced_atom_Å": {"Cd": [2.53, 2.53, 2.53, 2.54]}, "by_charge": {"+3": {"nearest_atoms_Å": {"S": [2.17, 2.17], "Cd": [2.48, 3.22]}, "guest_off_its_site_Å": 2.22, "largest_move_of_a_host_atom_Å": 0.96, "the_cell's_moment_μB": 0, "highest_filled_orbital": {"eV": 0.37, "percent_on_the_guest": 38}, "lowest_empty_orbital": {"eV": 3.02, "percent_on_the_guest": 3}}, "+1": {"nearest_atoms_Å": {"S": [2.2], "Cd": [2.48, 2.52, 2.53]}, "guest_off_its_site_Å": 0.92, "largest_move_of_a_host_atom_Å": 1.11, "the_cell's_moment_μB": 0, "highest_filled_orbital": {"eV": 0.34, "percent_on_the_guest": 32}, "lowest_empty_orbital": {"eV": 3.06, "percent_on_the_guest": 6}}, "0": {"nearest_atoms_Å": {"Cd": [2.5, 2.52, 2.52, 2.66]}, "guest_off_its_site_Å": 0.07, "largest_move_of_a_host_atom_Å": 0.11, "the_cell's_moment_μB": 1, "moment_on_the_guest_μB": 0.52, "highest_filled_orbital": {"eV": 0.06, "percent_on_the_guest": 28}, "lowest_empty_orbital": {"eV": 1.09, "percent_on_the_guest": 46}}, "-1": {"no_atom_moved_in_this_functional": true, "nearest_atoms_Å": {"Cd": [2.45, 2.46, 2.46, 2.47]}, "guest_off_its_site_Å": 0.02, "largest_move_of_a_host_atom_Å": 0.09, "the_cell's_moment_μB": 0, "highest_filled_orbital": {"eV": 0.37, "percent_on_the_guest": 35}, "lowest_empty_orbital": {"eV": 3.28, "percent_on_the_guest": 2}}}}, "DD-RSH-CAM": {"moments_and_shares": "Hirshfeld's and Voronoi's, in our DFT code", "nearest_atoms_of_the_replaced_atom_Å": {"Cd": [2.53, 2.53, 2.53, 2.54]}, "by_charge": {"+4": {"nearest_atoms_Å": {"S": [2.07, 2.09], "Cd": [2.63, 3.29]}, "guest_off_its_site_Å": 2.3, "largest_move_of_a_host_atom_Å": 0.95, "the_cell's_moment_μB": 1, "moment_on_the_guest_μB": 0.47, "highest_filled_orbital": {"eV": -0.1, "percent_on_the_guest": 33}, "lowest_empty_orbital": {"eV": 1.97, "percent_on_the_guest": 43}}, "+3": {"nearest_atoms_Å": {"S": [2.16, 2.16], "Cd": [2.5, 3.21]}, "guest_off_its_site_Å": 2.23, "largest_move_of_a_host_atom_Å": 0.98, "the_cell's_moment_μB": 0, "highest_filled_orbital": {"eV": 0.48, "percent_on_the_guest": 39}, "lowest_empty_orbital": {"eV": 3.63, "percent_on_the_guest": 3}}, "+1": {"nearest_atoms_Å": {"S": [2.22], "Cd": [2.47, 2.57, 2.6]}, "guest_off_its_site_Å": 1.34, "largest_move_of_a_host_atom_Å": 1.1, "the_cell's_moment_μB": 0, "highest_filled_orbital": {"eV": 0.39, "percent_on_the_guest": 38}, "lowest_empty_orbital": {"eV": 3.56, "percent_on_the_guest": 13}}, "0": {"nearest_atoms_Å": {"Cd": [2.52, 2.53, 2.54, 2.68]}, "guest_off_its_site_Å": 0.08, "largest_move_of_a_host_atom_Å": 0.12, "the_cell's_moment_μB": 1, "moment_on_the_guest_μB": 0.56, "highest_filled_orbital": {"eV": 0.13, "percent_on_the_guest": 34}, "lowest_empty_orbital": {"eV": 1.77, "percent_on_the_guest": 49}}, "-1": {"nearest_atoms_Å": {"Cd": [2.47, 2.47, 2.47, 2.47]}, "guest_off_its_site_Å": 0.03, "largest_move_of_a_host_atom_Å": 0.08, "the_cell's_moment_μB": 0, "highest_filled_orbital": {"eV": 0.47, "percent_on_the_guest": 39}, "lowest_empty_orbital": {"eV": 3.9, "percent_on_the_guest": 2}}}}}, "structure": {"host": {"relaxed_in": "r²SCAN+rVV10", "relaxed_by": "our DFT code", "cell": {"a": 4.144, "c": 6.736}, "sites": [["Cd", "2b", "1/3", "2/3", 0], ["S", "2b", "1/3", "2/3", 0.3768]], "starting_structure": "a measured one from the Crystallography Open Database"}, "defect_in_r²SCAN+rVV10": {"supercell_vectors_Å": [[8.287, 0.0, -6.736], [-4.144, 7.177, -6.736], [4.144, 7.177, 6.736]], "the_16_nearest_atoms_from_the_guest_by_charge_Å": {"+3": [["S", -2.11, 0.06, 0.54], ["S", -0.1, -1.2, -1.82], ["Cd", 0.21, -1.67, 1.84], ["Cd", -2.48, 0.01, -2.09], ["Cd", 2.08, -0.18, -2.64], ["S", -0.04, 3.48, 0.85], ["Cd", -2.12, 2.36, 1.71], ["Cd", -0.01, 3.35, -1.64], ["Cd", 2.06, 2.73, 1.84], ["S", 2.03, 2.28, -2.62], ["Cd", -0.05, -3.79, -1.5], ["S", -0.04, -3.96, 0.97], ["S", -2.12, 2.38, -2.56], ["S", -0.05, -1.34, 4.25], ["Cd", -3.89, -1.5, 1.62], ["S", 4.2, -1.41, -2.6]], "+1": [["S", 0.99, -0.67, 1.88], ["Cd", 1.77, -1.07, -1.32], ["Cd", -2.36, -0.94, -0.07], ["Cd", -0.46, 2.53, -0.08], ["Cd", -0.87, 0.43, 3.31], ["S", -0.73, 2.8, 2.44], ["S", -2.8, -0.94, 2.42], ["S", 3.79, 0.37, -1.18], ["S", 1.53, -3.54, -1.26], ["S", 1.42, 3.86, -1.17], ["S", -2.64, -3.24, -1.09], ["Cd", 3.27, 0.33, 2.84], ["Cd", 3.5, 2.74, -0.35], ["Cd", -0.7, 0.33, -4.4], ["Cd", 1.31, -3.21, 2.96], ["S", -4.48, 0.25, -1.02]], "0": [["Cd", -0.06, -0.04, -2.49], ["Cd", -0.12, 2.34, 0.88], ["Cd", 1.97, -1.28, 0.89], ["Cd", -2.13, -1.24, 0.96], ["S", 4.05, -0.04, 0.05], ["S", 1.99, 3.54, 0.04], ["S", -0.06, 2.35, -3.37], ["S", 2.02, -1.23, -3.38], ["S", -4.12, -0.01, 0.02], ["S", -2.08, -3.58, 0.03], ["S", -2.11, -1.23, -3.38], ["S", -0.06, 2.38, 3.43], ["S", 2.03, -1.24, 3.43], ["S", 2.07, -3.65, 0.01], ["S", -2.13, 3.62, 0.05], ["S", -2.12, -1.21, 3.47]], "-1": [["Cd", -2.01, -1.16, 0.81], ["Cd", 2.01, -1.15, 0.82], ["Cd", -0.02, 0.0, -2.46], ["Cd", -0.01, 2.33, 0.82], ["S", 2.09, -3.58, -0.02], ["Cd", -0.02, -0.01, 4.15], ["S", 2.07, -1.22, 3.39], ["S", -4.16, -0.02, -0.02], ["S", -0.03, 2.41, 3.39], ["S", 2.04, -1.2, -3.42], ["S", 2.05, 3.62, -0.01], ["S", -2.1, -3.6, 0.02], ["S", -0.03, 2.38, -3.42], ["S", 4.17, -0.01, 0.01], ["S", -2.12, -1.21, 3.38], ["S", -2.08, 3.62, 0.01]]}}}, "notes": {"on all the methods": ["Charges from +5 to −1 were calculated, in a supercell of 48 atoms whose images lie 10.7 Å apart. There, at one mean-value k-point, away from Γ, VASP relaxed 107 defect structures with PBEsol, and then, with r²SCAN+rVV10, the best at each charge that the defect held. A relaxation stops, often at its first step in the second functional, once it is predicted to gain under 4 meV more in the first or 8 meV in the second (16 after its first step), and that gain is counted. One that runs out of steps may have up to 50 meV left. The size correction (after Kumagai and Oba) uses a static permittivity of 8.5 to 9.1 by axis. Of the structures in PBEsol, 56 began from random distortions, at charges of +4, +3, +2, +1, 0 and −1, and eleven of these came to no usable end. Where PBEsol left other forms near the best there, the lowest few were relaxed in r²SCAN+rVV10 too. Last, ten in PBEsol began from the best structure of a nearby charge. That stage found no clearly lower state that is counted. After all that, one more structure was supplied, since other runs of ours suggested a lower state or a further stable charge. At +1 there was one from an earlier pass of this study, which the present one had replaced or dropped. That one was relaxed in r²SCAN+rVV10 in the first supercell and, if it was sound there, in the larger one, which decides. That lowered r²SCAN+rVV10's own state by 0.10 eV at +1. No such find was supplied at other charges, whose changes in the larger supercell stay as they were. Its best at +5 was so far from stable in PBEsol that it was taken no further.", "Only the nearest neighbours are listed, so longer bonds may be left out.", "Every value leaves out spin–orbit coupling, which in r²SCAN+rVV10 hardly changes the host's gap.", "The host was relaxed with its symmetry kept. On a coarser k-mesh that both codes took, VASP's gap with the supercell's PAW files differs from our DFT code's in HSE06 by −0.007 eV (−0.3%), and in DD-RSH-CAM by +0.011 eV (+0.4%).", "DD-RSH-CAM's share of exact exchange comes from the electronic permittivity in r²SCAN, and wasn't made self-consistent. Fitted to the screening in the random-phase approximation on r²SCAN's bands, its inverse range is 1.25 Å⁻¹.", "The search can still miss a lower structure. In 91 settled defects of a random sample, twelve further random starting structures at each charge that they held lowered the least energy at some Fermi level by over 0.1 eV in 11, in r²SCAN's first supercell. The median of those falls was 0.4 eV (17% of the gap), and the largest 1.9 eV. Counting unstable charges too, 27 of 424 states fell by over 0.1 eV. This record's values include no such further random structures.", "To scale any error here, 0.1 eV is 4.5% of this crystal's gap in HSE06. The tests and other runs of ours that the methods' notes cite mostly used earlier builds of the programs."], "on r²SCAN+rVV10": ["Aligned by the mean electrostatic potential, HSE06's valence-band top lies 0.38 eV below r²SCAN+rVV10's, and its conduction-band bottom 0.26 eV above r²SCAN+rVV10's, whose gap is 1.60 eV with the supercell's settings. Unless it is said below, a deep level stays put while those edges move, so its depth changes by that edge's shift.", "With r²SCAN+rVV10, VASP also relaxed the states that are stable or nearly so in a larger supercell, of 96 atoms whose images lie 13.5 Å apart, and corrected them likewise. That changed their energies by +0.17 eV at +4, +0.13 eV at +3, +0.05 eV at +2, −0.16 eV at +1, +0.03 eV at 0, +0.02 eV at 0 with the hole trapped and −0.01 eV at −1. The results include those changes, while the structures and the relaxation that follows a capture are the first cell's. Any other charge takes the change of the nearest one that was repeated without a trapped carrier. Counting from the valence-band top, the first cell alone gave (+3/0) unsettled at 0.36 eV; (0/−1) at 0.93 eV. A still larger cell might move (+3/+1) by up to as much again, either way.", "The level (+3/+1) takes more than one electron at once (negative U), and there the charge +2 lies 0.11 eV higher. The level (+1/0) isn't settled, since if the localised hole comes out too deep, it comes out too near the valence band. The crossing (+1/−1) doesn't depend on that, and lies 0.64 eV above the valence-band top. At the level (0/−1) the hole is localised on a single P (one with 4 Cd neighbours). Its energy is taken from the orbital that it empties, in the distorted cell with that orbital filled, since r²SCAN would spread it out, and moves with the valence-band top from r²SCAN to HSE06.", "At a charge of −1, it has 4 Cd at 2.46 Å, where S had 4 Cd at 2.53 Å. At a charge of +1, it has 1 S at 2.23 Å and 3 Cd at 2.45 to 2.58 Å, where S had 4 Cd at 2.53 Å (of which 1 Cd is now 4.47 Å away), and lies 1.3 Å off the site, and one Cd atom has moved 1.1 Å off its site. At a charge of +3, it has 2 S at 2.18 Å and 1 Cd at 2.49 Å, where S had 4 Cd at 2.53 Å (of which 3 Cd are now 3.36 to 5.21 Å away), and lies 2.2 Å off the site, and one Cd atom has moved 1.0 Å away from the defect's site. At a charge of 0 the defect has the localised hole. 37% of its orbital is on one P, with 13% on one Cd nearby. The P's 4 bonds to Cd, of 2.46 Å, lengthen by between 0.03 and 0.19 Å.", "The following capture's numbers are only for information, and aren't settled, since the carrier is loosely trapped, and in an earlier test in GaN such a one's emission came out 0.8 eV too low, or 23% of its gap. At a charge of 0 the defect can capture an electron from the conduction-band bottom, which frees 1.32 eV. The atoms then move, by 3.1 amu^½ Å in mass-weighted distance, and give 0.38 eV to phonons, so the emission peaks at 0.94 eV. Of that relaxation, 0.12 eV is the correction for the cell's size, mostly for the ions' polarisation beyond it. The motion and its forces are only those within the cell. By the forces that set off that motion, the phonons' mean energy is 26 meV, and so the Huang–Rhys factor is 15. That makes the band 0.23 eV wide at half its height in the cold, and 0.34 eV at 300 K. The two states' parabolas cross 0.58 eV up, which is the classical barrier to capture without light. Any error in HSE06's gap passes into these energies.", "At a charge of +5 at least one starting structure didn't settle, or moved atoms too far out for this cell, and is left out.", "These numbers aren't settled, and are only for information. Counted from the valence-band top, the runs put the level (+1/0) at 0.38 eV.", "At a charge of +4, where it isn't stable, the last carriers may be the band's own, which only so small a cell holds near the defect. The size correction reaches 2.4 eV in the first supercell, so the energy at a charge of +4 is less sure. The level (+3/+1) lies inside r²SCAN's own valence band, and would leave the gap if it moved with that edge to HSE06's. In GaN, two holes that spread as far over their neighbours as this one still came out about 0.2 eV too deep, or 6% of its gap, in the larger supercell. The charge 0 is stable by only 0.26 eV, which is within this method's error, so it may not be stable at all.", "The chemical potentials rest on energies at 0 K in r²SCAN+rVV10, by our DFT code, of the elements, the host and any competing phases, each relaxed within its symmetry and searched for lower magnetic states in small cells. Those phases were picked from lists of known and predicted crystals by earlier calculations and learned potentials' estimates, so one may have been missed. Unmeasured cells that seem to be only the host with a little of the guest weren't counted.", "At a charge of +3 it has moved so far that it is really an interstitial beside a vacancy."], "on HSE06": ["Our DFT code then relaxed the perfect cell and eight of the defect's structures in HSE06, on the same lattice but without dispersion forces. The perfect cell's atoms hardly moved. The valence-band top and the gap of 2.23 eV are HSE06's by our DFT code for the crystal's own cell, whose atoms were relaxed likewise, but on a k-mesh and with its symmetry kept. That hardly changed the gap.", "At each structure's end our DFT code searched for a lower electronic state, with the net spin free. The atoms were held in that search, so it can miss a state that is lower only once they have moved. For the states that count it found none more than 0.03 eV lower.", "Last, this hybrid relaxed the defect straight from each supplied structure. At +1 that gave no clearly lower state that is counted.", "With r²SCAN+rVV10, VASP also relaxed the states that are stable or nearly so in a larger supercell, of 96 atoms whose images lie 13.5 Å apart, and corrected them likewise. That changed their energies by +0.17 eV at +4, +0.13 eV at +3, +0.05 eV at +2, −0.16 eV at +1, +0.02 eV at 0 and −0.01 eV at −1. HSE06 wasn't run in that cell, and its energies at those charges are given the same changes. A still larger cell might move a level by up to as much again, either way. Any other charge takes the change of the nearest one that was repeated without a trapped carrier. Where its own hole is spread and not trapped, that state takes the change of the one without it. But the hybrid's state takes +0.09 eV at +1 instead, which is r²SCAN+rVV10's change for another of its structures or spins.", "As the Fermi level rises through the gap, the defect's charge goes from +3 to +1, then 0, then −1. (+3/+1) lies 0.47 eV above the valence-band top and 1.76 eV below the conduction-band bottom. It takes more than one electron at once (negative U), and there the charge +2 lies 0.13 eV higher. (+1/0) lies 0.62 eV above the valence-band top and 1.61 eV below the conduction-band bottom. (0/−1) lies 0.81 eV above the valence-band top and 1.42 eV below the conduction-band bottom.", "Counting from the valence-band top, the study from r²SCAN+rVV10's energies, in the same gap, has (+3/+1) at 0.30 eV; (+1/0) unsettled at 0.38 eV; (0/−1) at 0.91 eV. That study's energy at a charge of 0 isn't plain r²SCAN's, whose self-interaction tends to spread a carrier. The trapped hole's energy is taken from its orbital, as calculated in the same structure without that carrier.", "At a charge of −1, it has 4 Cd at 2.46 Å, where S had 4 Cd at 2.53 Å. At a charge of 0, with one unpaired electron and 52% of the atoms' spin on one P, it has 4 Cd at 2.50 to 2.66 Å, where S had 4 Cd at 2.53 Å. At a charge of +1, it has 1 S at 2.20 Å and 3 Cd at 2.48 to 2.53 Å, where S had 4 Cd at 2.53 Å (of which 1 Cd is now 3.74 Å away), and lies 0.9 Å off the site, and one S atom has moved 1.1 Å towards the defect's site. At a charge of +3, it has 2 S at 2.17 Å and 1 Cd at 2.48 Å, where S had 4 Cd at 2.53 Å (of which 3 Cd are now 3.38 to 5.21 Å away), and lies 2.2 Å off the site, and one Cd atom has moved 1.0 Å away from the defect's site.", "The defect's own relaxation in HSE06 gained 0.01 eV at +4, 0.01 eV at +3, 0.02 eV at +2, 0.01 eV at +1, 0.01 eV at 0 and 0.00 eV at −1. With self-interaction taken out, the study in r²SCAN traps a hole 0.91 eV from the valence-band top, at a charge of 0. Methods can differ by half an eV or more on such a carrier, even on one structure.", "At a charge of 0 the defect can capture an electron from the conduction-band bottom, which frees 1.42 eV. The atoms then move, by 3.4 amu^½ Å in mass-weighted distance, and give 0.43 eV to phonons, so the emission peaks at 0.99 eV. Of that relaxation, 0.13 eV is the correction for the cell's size, mostly for the ions' polarisation beyond it. The motion and its forces are only those within the cell. By the forces that set off that motion, the phonons' mean energy is 26 meV, and so the Huang–Rhys factor is 17. That makes the band 0.25 eV wide at half its height in the cold, and 0.36 eV at 300 K. The two states' parabolas cross 0.57 eV up, which is the classical barrier to capture without light. Any error in HSE06's gap passes into these energies. Stiff modes rule the phonons' mean energy, so the Huang–Rhys factor is a lower bound. This hybrid's light, as it's calculated here, wasn't checked against measurement.", "At a charge of +5 at least one starting structure didn't settle, or moved atoms too far out for this cell, and is left out.", "The charge 0 is stable by only 0.10 eV, which is within this method's error, so it may not be stable at all.", "At a charge of +3 it has moved so far that it is really an interstitial beside a vacancy."], "on DD-RSH-CAM": ["Our DFT code then relaxed the perfect cell and eight of the defect's structures in DD-RSH-CAM, on the same lattice but without dispersion forces. The perfect cell's atoms hardly moved. The valence-band top and the gap of 2.81 eV are DD-RSH-CAM's by our DFT code for the crystal's own cell, whose atoms were relaxed likewise, but on a k-mesh and with its symmetry kept. That hardly changed the gap. DD-RSH-CAM's share of exact exchange falls from 100% at short range to 18% at long range, which is the inverse of the crystal's electronic permittivity, and is half way between at 0.4 Å.", "At each structure's end our DFT code searched for a lower electronic state, with the net spin free. The atoms were held in that search, so it can miss a state that is lower only once they have moved. For the states that count it found none more than 0.03 eV lower.", "Last, this hybrid relaxed the defect straight from each supplied structure. At +1 that gave the state that counts, whose gain on relaxing is from there.", "With r²SCAN+rVV10, VASP also relaxed the states that are stable or nearly so in a larger supercell, of 96 atoms whose images lie 13.5 Å apart, and corrected them likewise. That changed their energies by +0.17 eV at +4, +0.13 eV at +3, +0.05 eV at +2, −0.16 eV at +1, +0.02 eV at 0 and −0.01 eV at −1. DD-RSH-CAM wasn't run in that cell, and its energies at those charges are given the same changes. A still larger cell might move a level by up to as much again, either way. Any other charge takes the change of the nearest one that was repeated without a trapped carrier. Where its own hole is spread and not trapped, that state takes the change of the one without it.", "As the Fermi level rises through the gap, the defect's charge goes from +4 to +3, then +1, then 0, then −1. (+4/+3) lies 0.09 eV above the valence-band top and 2.72 eV below the conduction-band bottom. (+3/+1) lies 0.82 eV above the valence-band top and 1.99 eV below the conduction-band bottom. It takes more than one electron at once (negative U), and there the charge +2 lies 0.19 eV higher. (+1/0) lies 1.04 eV above the valence-band top and 1.77 eV below the conduction-band bottom. (0/−1) lies 1.20 eV above the valence-band top and 1.61 eV below the conduction-band bottom.", "Counting from the valence-band top, the study from r²SCAN+rVV10's energies, in HSE06's gap of 2.2 eV, has (+3/+1) at 0.30 eV; (+1/0) unsettled at 0.38 eV; (0/−1) at 0.91 eV. That puts (+3/+1) 1.93 eV and (0/−1) 1.32 eV below HSE06's conduction-band bottom. That study's energy at a charge of 0 isn't plain r²SCAN's, whose self-interaction tends to spread a carrier. The trapped hole's energy is taken from its orbital, as calculated in the same structure without that carrier.", "At a charge of −1, it has 4 Cd at 2.47 Å, where S had 4 Cd at 2.53 Å. At a charge of 0, with one unpaired electron and 55% of the atoms' spin on one P, it has 4 Cd at 2.52 to 2.68 Å, where S had 4 Cd at 2.53 Å. At a charge of +1, it has 1 S at 2.22 Å and 3 Cd at 2.47 to 2.60 Å, where S had 4 Cd at 2.53 Å (of which 1 Cd is now 4.49 Å away), and lies 1.3 Å off the site, and one Cd atom has moved 1.1 Å off its site. At a charge of +3, it has 2 S at 2.16 Å and 1 Cd at 2.50 Å, where S had 4 Cd at 2.53 Å (of which 3 Cd are now 3.37 to 5.21 Å away), and lies 2.2 Å off the site, and one Cd atom has moved 1.0 Å away from the defect's site. At a charge of +4, with one unpaired electron and 47% of the atoms' spin on one P, it has 2 S at 2.07 to 2.09 Å and 1 Cd at 2.63 Å, where S had 4 Cd at 2.53 Å (of which 3 Cd are now 3.45 to 5.21 Å away), and lies 2.3 Å off the site, and 2 Cd atoms have moved 0.7 to 0.9 Å off their sites.", "The defect's own relaxation in DD-RSH-CAM gained 0.02 eV at +4, 0.02 eV at +3, 0.03 eV at +2, 0.01 eV at +1, 0.02 eV at 0 and 0.00 eV at −1. With self-interaction taken out, the study in r²SCAN traps a hole 0.91 eV from the valence-band top, at a charge of 0. Methods can differ by half an eV or more on such a carrier, even on one structure.", "At a charge of 0 the defect can capture an electron from the conduction-band bottom, which frees 1.61 eV. The atoms then move, by 3.4 amu^½ Å in mass-weighted distance, and give 0.49 eV to phonons, so the emission peaks at 1.13 eV. Of that relaxation, 0.13 eV is the correction for the cell's size, mostly for the ions' polarisation beyond it. The motion and its forces are only those within the cell. By the forces that set off that motion, the phonons' mean energy is 25 meV, and so the Huang–Rhys factor is 19. That makes the band 0.26 eV wide at half its height in the cold, and 0.39 eV at 300 K. The two states' parabolas cross 0.65 eV up, which is the classical barrier to capture without light. Any error in DD-RSH-CAM's gap passes into these energies. Stiff modes rule the phonons' mean energy, so the Huang–Rhys factor is a lower bound. This hybrid's light, as it's calculated here, wasn't checked against measurement.", "At a charge of +5 at least one starting structure didn't settle, or moved atoms too far out for this cell, and is left out. That near the valence-band top, and at so high a charge, (+4/+3) may not lie in the gap at all, given the error of the correction for the cell's size.", "The charge 0 is stable by only 0.08 eV, which is within this method's error, so it may not be stable at all.", "At a charge of +3 and +4 it has moved so far that it is really an interstitial beside a vacancy."]}, "run_times": ["HSE06 single point, with a search for lower states, in our DFT code, 2 runs (48 atoms): 51 to 164 s each on 8 vCPUs (AMD EPYC).", "HSE06 relaxation, with a search for lower states, in our DFT code, 9 runs (48 atoms): 53 to 457 s each on 8 vCPUs (AMD EPYC, Intel Xeon).", "HSE06 band edges of the host in our DFT code (4 atoms): 5 s on 16 vCPUs (AMD EPYC).", "HSE06 relaxation of the host's own cell in our DFT code (4 atoms): 7 s on 8 vCPUs (AMD EPYC).", "DD-RSH-CAM single point, with a search for lower states, in our DFT code, 2 runs (48 atoms): 73 to 169 s each on 8 vCPUs (AMD EPYC).", "DD-RSH-CAM relaxation, with a search for lower states, in our DFT code, 9 runs (48 atoms): 79 to 569 s each on 8 vCPUs (AMD EPYC, Intel Xeon).", "DD-RSH-CAM band edges of the host in our DFT code (4 atoms): 6 s on 16 vCPUs (AMD EPYC).", "DD-RSH-CAM relaxation of the host's own cell in our DFT code (4 atoms): 24 s on 8 vCPUs (Intel Xeon).", "HSE06 single point of a reference in our DFT code, 2 runs (4 to 32 atoms): 9 to 44 s each on 8 vCPUs (AMD EPYC).", "r²SCAN+rVV10 single point, with a search for lower states, in our DFT code, 5 runs (48 atoms): 30 to 105 s each on 8 vCPUs (AMD EPYC, Intel Xeon).", "r²SCAN+rVV10 single point of a reference in our DFT code, 2 runs (4 to 32 atoms): 6 s each on 8 vCPUs (AMD EPYC, Intel Xeon)."]}